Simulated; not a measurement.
{"formula": "Rb2NaRhF6", "space_group": "Fm-3m", "property": "orbital make-up of the electronic states", "method": {"name": "r²SCAN, with Löwdin's projections of the states", "program": "our DFT code", "known_error": "In our tests on 61 crystals, our DFT code and VASP agreed within 0.05 eV on a centre and 1 point on a share nine times in ten, but another choice of orbitals often changes a share by 10 to 60% of itself, and typically moves a centre by 0.1 eV, or by 0.3 for an early metal's d and 0.7 for a metal's p."}, "notes": ["Our DFT code projects the states on free atoms' orbitals, made orthogonal by Löwdin's method, and our own script averages over energy, so counts and shares are approximate.", "A shell's centre is the mean energy of the middle 80% of its filled states, over all its element's atoms, and its marks are the means around their 10% and 90% points. Its count includes its share of the bonds, so a formally empty shell has one too.", "What a shell has below the lowest energy that is counted, as in the 2s bands of N, O and F, is left out, so its count can be short.", "Energies are from the valence-band top, and states are counted down to −12 eV, or −17 for Rb 4p. A shell may have gaps between its marks, so its centre is a mean and needn't be a level. Weight in a distant band can pull a mark far out, and the centre too.", "The shares of the highest filled and the lowest empty state are means over any states that are degenerate with them. Those within 0.3 eV can differ, since a flatter band nearby can outweigh that state.", "The rest of the states lies in shells that aren't named, such as most elements' outer s, or in no orbital, as between the atoms. Most metals' empty p shells aren't projected on, so their neighbours' counts and shares take in part of that weight.", "These states are calculated without spin–orbit coupling, which would split Rb 4p.", "The remaining notes are on the crystal's structure and ground state.", "In our tests on compounds of Rh, Ir, Pd, Pt or Au with oxygen or a halogen, the gap in r²SCAN was typically 30 to 50% narrower than HSE06's, which may itself be too wide."], "structure": {"cell": {"a": 8.467}, "sites": [["Rb", "8c", 0.25, 0.25, 0.25], ["Na", "4a", 0, 0, 0], ["Rh", "4b", 0.5, 0.5, 0.5], ["F", "24e", 0.2653, 0, 0]], "relaxed_in": "r²SCAN", "starting_structure": "a measured one from the Crystallography Open Database"}, "values": {"filled_shells": {"Rb 4p": {"electrons_per_atom": 6.0, "centre_eV": -9.24, "lower_mark_eV": -9.4, "upper_mark_eV": -8.9}, "Rh 4d": {"electrons_per_atom": 7.1, "centre_eV": -1.82, "lower_mark_eV": -5.7, "upper_mark_eV": 0.0}, "F 2p": {"electrons_per_atom": 5.7, "centre_eV": -3.97, "lower_mark_eV": -5.5, "upper_mark_eV": -2.7}}, "shares_within_0.3_eV_of_the_valence_band_top_percent": {"Rh 4d": 73, "F 2p": 25, "the rest": 1}, "shares_within_0.3_eV_of_the_conduction_band_bottom_percent": {"Rh 4d": 67, "F 2p": 26, "the rest": 7}, "shares_of_the_highest_filled_state_percent": {"Rh 4d": 72, "F 2p": 27, "the rest": 1}, "shares_of_the_lowest_empty_state_percent": {"Rh 4d": 67, "F 2p": 23, "the rest": 10}}, "ground_state": {"method": "r²SCAN", "program": "our DFT code", "energy_above_hull_meV_per_atom": 0, "magnetic_order": "none"}, "notes_on_the_results": {"notes": ["The highest energy at which Rb 4p holds most of the states is −9.02 eV, and the next band begins 2.90 eV above that."]}, "run_times": {"this_property": ["Our DFT code, r²SCAN single point with density of states (10 atoms, 5×5×5 k-mesh, 12×12×12 k-mesh for the density of states): 5 s on 16 vCPUs (AMD EPYC)."]}}